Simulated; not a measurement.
{"formula": "AgGaO2", "space_group": "R3m", "property": "electronic permittivity and Born charges", "method": {"name": "HSE06 perturbation theory, with the ions held, on the structure from r²SCAN", "program": "dft", "known_error": "In our tests of HSE06 on 19 crystals without moments, the electronic permittivity was typically 2% from the measured one, and at worst 35% too low."}, "notes": ["The indices and the reflectance, at normal incidence, hold well below the gap and above the vibrations, and the polarisability is by Clausius and Mossotti's relation. A single permittivity is a mean over directions, and the single index and the reflectance follow from the mean electronic permittivity. The principal indices are listed lowest first, and the birefringence is their spread.", "Tensors have x along a and y in the plane of a and b, and a Born tensor is that of the atom at its site's listed position, with a row for each direction of the field. An element's sites are numbered in the structure's order.", "The remaining notes are on the crystal's structure and ground state.", "r²SCAN puts Cu's and Ag's filled d levels too high, so such a compound's gap is typically 0.8 to 1.5 eV too narrow, and can close."], "caution": "Some of these results are doubtful; see the notes after them.", "values": {"electronic_permittivity": 4.99, "refractive_index": 2.23, "principal_refractive_indices": [2.21, 2.21, 2.283], "birefringence": 0.073, "reflectance_below_the_gap": 0.146, "electronic_polarisability_Å3_per_formula_unit": 6.33, "electronic_permittivity_tensor": [[4.89, 0, 0], [0, 4.89, 0], [0, 0, 5.21]], "born_charges_e": [{"site": "Ag", "mean": 1.32, "tensor": [[1.0, 0, 0], [0, 1.0, 0], [0, 0, 1.97]]}, {"site": "Ga", "mean": 3.26, "tensor": [[3.44, 0, 0], [0, 3.44, 0], [0, 0, 2.9]]}, {"site": "O1", "mean": -2.34, "tensor": [[-2.33, 0, 0], [0, -2.33, 0], [0, 0, -2.36]]}, {"site": "O2", "mean": -2.24, "tensor": [[-2.1, 0, 0], [0, -2.1, 0], [0, 0, -2.5]]}]}, "structure": {"cell": {"a": 2.959, "c": 18.361}, "sites": [["Ag", "3a", 0, 0, 0], ["Ga", "3a", 0, 0, 0.162], ["O", "3a", 0, 0, 0.4366], ["O", "3a", 0, 0, 0.8821]], "relaxed_in": "r²SCAN", "starting_structure": "a calculated one from the Alexandria database"}, "ground_state": {"method": "r²SCAN", "program": "dft", "energy_above_hull_meV_per_atom": 81, "magnetic_order": "none"}, "notes_on_the_results": {"notes": ["Those differ slightly, which adds to the error of any difference between the runs, and can by itself fail a check.", "The field's first k-mesh was too coarse, so HSE06's response is from a finer one.", "Where the gap without exact exchange is narrow or closed, as it is here, HSE06's electronic permittivity can be far off.", "The structure's stability wasn't tested in HSE06. In r²SCAN a vibration at Γ is imaginary, at 54i cm⁻¹.", "The remaining notes are on the crystal's structure and ground state.", "The crystal lies 81 meV per atom above another structure of this formula, one from the Materials Project in space group P6_3/mmc."]}, "run_times": {"this_property": ["HSE06 single point (4 atoms, 100 k-points): 5 s on 16 vCPUs (Intel Xeon).", "HSE06 DFPT permittivity and Born charges with their ground state (4 atoms, 100 k-points): 83 s on 16 vCPUs (Intel Xeon).", "HSE06 DFPT permittivity and Born charges with their ground state (4 atoms, 432 k-points, further k-points of its own for the field's response): 39 s on 16 vCPUs (Intel Xeon).", "Together these used 34 vCPU-minutes."]}}